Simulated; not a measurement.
{"material": "amorphous Cu₅₅Fe₂₁Al₁₉P₅", "nominal_atomic_percent": {"Al": 19.0, "Cu": 55.0, "Fe": 21.0, "P": 5.0}, "how_its_cells_were_made": "The learned potential PET-OMat-S 1.0 cooled 6 melts of about 100 atoms (starting temperature 1500 to 1700 K) at 16 to 56 K/ps, with its pressure corrected to DFT's, to 45% of their starting temperature, and then to 300 K in a few ps. VASP, in r²SCAN at one k-point, with collinear spin from a ferromagnetic start, then relaxed each glass's atoms and volume at 0 K. So fast a quench leaves more disorder than a real glass has, and the composition may really crystallise or unmix.", "cell": "Number 1 of 5. One cell's values scatter about the glass's.", "atoms_in_the_cell": {"Al": 19, "Cu": 54, "Fe": 21, "P": 5}, "structure": {"method": "A learned potential's quench, relaxed in r²SCAN by VASP.", "cubic_cell_side_angstrom": 10.708, "positions_angstrom": {"Al": [[3.66, 1.93, 10.47], [2.64, 5.72, 2.95], [0.78, 1.73, 5.2], [8.94, 3.76, 6.63], [5.03, 0.64, 5.99], [7.07, 6.69, 3.7], [6.07, 2.9, 1.99], [1.97, 9.91, 2.17], [7.69, 9.48, 7.76], [4.89, 2.5, 8.0], [8.41, 7.05, 10.36], [0.29, 4.17, 8.93], [0.65, 3.67, 2.34], [3.12, 5.61, 10.13], [0.98, 8.34, 7.73], [9.19, 7.4, 7.23], [0.15, 8.13, 0.63], [6.0, 10.51, 0.85], [6.66, 5.22, 6.18]], "Cu": [[10.08, 9.57, 2.45], [3.02, 2.02, 6.13], [9.7, 5.02, 0.39], [4.95, 6.85, 6.05], [6.85, 3.82, 8.26], [0.62, 7.4, 2.94], [7.95, 1.18, 1.42], [5.45, 9.12, 7.11], [5.25, 0.04, 8.97], [6.25, 1.94, 10.14], [1.51, 3.93, 6.47], [2.67, 8.29, 3.95], [6.24, 5.95, 10.08], [3.13, 8.44, 6.28], [3.27, 10.68, 4.42], [9.6, 5.43, 2.89], [5.28, 9.15, 4.73], [1.75, 10.52, 6.58], [2.51, 3.74, 4.3], [0.82, 9.93, 4.42], [7.44, 4.2, 4.02], [4.5, 9.32, 2.42], [2.94, 1.03, 8.38], [4.67, 7.14, 3.56], [2.05, 1.67, 3.16], [10.08, 2.57, 0.27], [3.52, 3.5, 1.92], [1.75, 3.6, 0.14], [0.65, 5.36, 4.51], [7.4, 9.29, 3.21], [4.77, 5.17, 8.16], [4.48, 2.29, 4.07], [2.33, 6.1, 7.83], [0.79, 7.63, 5.48], [4.25, 4.14, 6.08], [7.7, 3.75, 10.58], [3.97, 0.98, 1.93], [8.99, 2.61, 8.79], [1.15, 5.88, 0.94], [9.34, 8.09, 4.43], [2.78, 6.06, 5.4], [3.45, 10.08, 0.11], [0.07, 5.69, 6.93], [6.77, 6.98, 7.97], [4.96, 3.96, 10.47], [8.72, 3.33, 2.14], [8.84, 7.46, 2.09], [9.86, 3.41, 4.42], [0.68, 1.9, 7.75], [5.91, 0.51, 3.34], [7.27, 7.97, 5.75], [8.96, 5.82, 5.25], [6.42, 2.73, 5.74], [7.32, 5.35, 1.63]], "Fe": [[1.41, 1.23, 0.85], [4.83, 5.8, 1.56], [4.32, 7.55, 8.57], [7.3, 10.59, 5.52], [6.43, 7.79, 1.41], [0.02, 6.66, 9.29], [8.73, 5.32, 8.63], [8.31, 9.35, 0.65], [2.87, 7.64, 1.42], [6.5, 8.68, 9.84], [5.03, 4.73, 3.78], [9.76, 9.06, 9.25], [9.16, 1.39, 6.13], [10.27, 1.32, 2.82], [7.9, 0.24, 9.74], [9.86, 9.69, 6.46], [2.16, 8.03, 9.89], [7.18, 1.25, 7.6], [1.1, 10.36, 9.59], [7.98, 1.7, 3.99], [2.7, 3.51, 8.54]], "P": [[9.27, 10.49, 4.38], [4.59, 7.69, 0.08], [9.62, 0.48, 8.17], [3.16, 9.53, 8.35], [10.04, 0.22, 0.55]]}}, "density": {"method": "The volume that VASP's r²SCAN gave after the learned potential's quench.", "known_error": "Against 31 measured amorphous metals it was 3% high on average, and its root-mean-square error in a change was 9%.", "g_per_cm3": 7.13}}